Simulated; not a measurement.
{"formula": "NaCe2TaO6", "space_group": "P2_1/c", "property": "band gap", "method": {"name": "HSE06, without phonons or spin–orbit coupling", "program": "dft", "known_error": "We have no test on such magnets, and in our tests on 44 magnetic insulators of 3d metals HSE06 missed the measured gap by 0.7 eV on average."}, "notes": ["Spin–orbit coupling, which is left out, splits a partly filled f shell, and may change this gap markedly.", "The remaining notes are on the crystal's structure and ground state.", "r²SCAN+U can choose the wrong magnetic order, or give one to a crystal that really has none."], "caution": "The crystal's structure or ground state is in some doubt; see the notes after the results.", "values": {"band_gap_eV": 3.53, "gap_type": "direct", "valence_top_at": "Γ", "conduction_bottom_at": "Γ", "least_direct_gap_eV": 3.53, "band_gap_with_spin_orbit_eV": null, "sizes_of_the_largest_moments_within_atomic_spheres_μB": {"Ce": 0.94}}, "structure": {"cell": {"a": 5.651, "b": 5.957, "c": 9.83, "beta": 124.1}, "sites": [["Na", "2a", 0, 0, 0], ["Ce", "4e", 0.2277, 0.0572, 0.7443], ["Ta", "2d", 0.5, 0, 0.5], ["O", "4e", 0.1591, 0.1732, 0.448], ["O", "4e", 0.2614, 0.7213, 0.427], ["O", "4e", 0.3947, 0.0568, 0.2727]], "relaxed_in": "r²SCAN+U (U = 1 eV on Ce)", "starting_structure": "a calculated one from the Open Quantum Materials Database"}, "ground_state": {"method": "r²SCAN+U", "program": "dft", "energy_above_hull_meV_per_atom": 13, "band_gap_eV": 1.52, "band_gap_with_spin_orbit_eV": 1.49, "magnetic_order": "ferromagnetic", "kind_of_order_is_decided_in_this_method": false}, "notes_on_the_results": {"notes": ["Both edges belong to the majority spin.", "HSE06 with spin–orbit coupling isn't set up here for magnets. The change that the coupling makes in r²SCAN+U would leave a gap of 3.49 eV, but what it does to this partly filled shell there needn't hold in HSE06.", "The remaining notes are on the crystal's structure and ground state.", "The magnetic order is undecided, since the lowest states are too close to rank with confidence.", "The gap depends on the order: in r²SCAN+U and on the same k-points, another state, with opposed spins and no net moment, has a gap that is 0.14 eV wider."]}, "run_times": {"this_property": ["HSE06 single point with band energies (20 atoms, 36 k-points, bands at 8 k-points, spin-polarised): 20 min on 16 vCPUs (Intel Xeon)."]}}